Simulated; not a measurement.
{"formula": "BeBr2", "space_group": "Ibam", "property": "Seebeck coefficient against doping and temperature", "of": {"carriers": "holes"}, "method": {"name": "Boltzmann equation at a constant relaxation time, on r²SCAN's bands with spin–orbit coupling and without rVV10", "program": "The DFT code and BoltzTraP2 26.3.1", "known_error": "In our only tests with gaps over 1 eV in r²SCAN, on three oxides and TiCoSb, whose gaps reach 2.2 eV, it fell short of all 14 measured coefficients, typically by a third."}, "notes": ["BoltzTraP2 interpolated the bands from 183 k-points that symmetry leaves distinct, and misses further points near the edges by about 1 meV.", "Each mass is that of one parabolic band with as many holes and the same conductivity or Seebeck coefficient.", "The values without an axis are for grains of all orientations side by side.", "While one sign of carrier conducts, the coefficient depends on how the relaxation time changes with energy, and not on its length. The second set of values has scattering in proportion to the density of states, which in doped crystals missed measurements by more, nearly always falling short, and sometimes had the wrong sign.", "Doping only moves the Fermi level in the static crystal's bands, which is crude at 10²¹ per cm³. Phonon drag and polarons are left out, and whether the crystal can be so doped or so heated isn't calculated.", "The remaining notes are on the crystal's structure and ground state.", "The gap of a halide in r²SCAN+rVV10 is typically 25 to 35% too narrow, by our tests."], "caution": "Some of these results are doubtful; see the notes after them.", "values": {"net_doping_per_cm3": [1e+18, 1e+19, 1e+20, 1e+21], "seebeck_coefficient_microvolt_per_K": {"300 K": [724, 526, 329, 144], "600 K": [791, 592, 394, 198], "900 K": [821, 623, 424, 226]}, "seebeck_coefficient_with_scattering_by_density_of_states_microvolt_per_K": {"300 K": [671, 473, 278, 106], "600 K": [758, 559, 362, 171], "900 K": [802, 603, 405, 210]}, "seebeck_coefficient_by_axis_microvolt_per_K": {"a": {"300 K": [716, 518, 321, 137], "600 K": [784, 586, 388, 191], "900 K": [815, 617, 418, 220]}, "b": {"300 K": [736, 538, 343, 164], "600 K": [811, 612, 414, 218], "900 K": [839, 640, 442, 243]}, "c": {"300 K": [728, 529, 332, 143], "600 K": [788, 589, 391, 193], "900 K": [817, 619, 420, 221]}}, "conductivity_over_relaxation_time_1e18_per_ohm_m_s": {"300 K": [0.0089, 0.089, 0.88, 8.0], "600 K": [0.0069, 0.068, 0.68, 6.3], "900 K": [0.0054, 0.054, 0.54, 5.1]}, "conductivity_over_relaxation_time_by_axis_1e18_per_ohm_m_s": {"a": {"300 K": [0.012, 0.12, 1.2, 11], "600 K": [0.0088, 0.088, 0.88, 8.0], "900 K": [0.0068, 0.068, 0.67, 6.3]}, "b": {"300 K": [0.0047, 0.047, 0.46, 4.5], "600 K": [0.0042, 0.041, 0.41, 4.0], "900 K": [0.0036, 0.036, 0.36, 3.5]}, "c": {"300 K": [0.0098, 0.098, 0.97, 9.1], "600 K": [0.0076, 0.076, 0.75, 7.0], "900 K": [0.0059, 0.059, 0.58, 5.5]}}, "fermi_level_below_the_valence_band_top_eV": {"300 K": [-0.16, -0.1, -0.04, 0.04], "600 K": [-0.37, -0.25, -0.13, 0.0], "900 K": [-0.6, -0.42, -0.24, -0.05]}, "conductivity_mass_in_electron_masses": {"300 K": [3.2, 3.2, 3.2, 3.5], "600 K": [4.1, 4.1, 4.1, 4.4], "900 K": [5.2, 5.2, 5.2, 5.6]}, "seebeck_mass_in_electron_masses": {"300 K": [6.0, 6.0, 5.9, 5.8], "600 K": [5.0, 5.0, 5.0, 4.7], "900 K": [4.2, 4.2, 4.2, 4.0]}, "highest_power_factor_over_relaxation_time_1e10_W_per_m_K2_s": {"300 K": 17, "600 K": 25, "900 K": 26}, "doping_at_that_power_factor_per_cm3": {"300 K": 8e+20, "600 K": 1e+21, "900 K": 1e+21}, "seebeck_coefficient_at_that_power_factor_microvolt_per_K": {"300 K": 161, "600 K": 198, "900 K": 226}, "gap_of_these_bands_eV": 5.9}, "structure": {"cell": {"a": 5.492, "b": 10.362, "c": 5.52}, "sites": [["Be", "4a", 0, 0, 0.25], ["Br", "8j", 0.2185, 0.1162, 0]], "relaxed_in": "r²SCAN+rVV10", "starting_structure": "a measured one from the Crystallography Open Database"}, "ground_state": {"method": "r²SCAN+rVV10", "program": "dft", "energy_above_hull_meV_per_atom": 0, "magnetic_order": "none"}, "notes_on_the_results": {"notes": ["The bands have a gap of 5.90 eV, against a gap of 5.91 eV without spin–orbit coupling.", "Within 0.3 eV of their top, the valence bands have maxima at Γ (one valley), at a point near k = (0.54, 0.01, 0) (2 valleys) and at Γ (one valley, 0.18 eV lower). Here k is in the reciprocal axes of the conventional cell. Valleys with a barrier of under 15 meV between them count as one.", "The highest power factor is sought among the dopings of 10¹⁷ to 10²¹ per cm³ that give the coefficient the carriers' own sign, and leave the Fermi level within 0.5 eV of the gap. At 600 and 900 K it is still rising at one of those limits.", "The remaining notes are on the crystal's structure and ground state.", "Learned potentials relaxed some other structures of this formula and put them higher, and DFT didn't calculate them, so one may still be lower."]}, "run_times": {"this_property": ["r²SCAN single point, 2 runs (6 atoms): 5 s (72 k-points) and 6 s (245 k-points) on 4 vCPUs (AMD EPYC).", "r²SCAN single point with band energies, 2 runs (6 atoms, 72 k-points): 5 s (bands at 12 k-points) and 7 s (bands at 81 k-points) on 4 vCPUs (AMD EPYC).", "r²SCAN+SOC single point with band energies, 3 runs (6 atoms, 72 k-points): from 7 s (bands at 48 k-points) to 12 s (bands at 140 k-points) on 16 vCPUs (AMD EPYC), summing to 27 s.", "BoltzTraP2, band interpolation and Boltzmann transport (6 atoms, 9 bands, 183 irreducible k-points): 5 s on 4 vCPUs (AMD EPYC).", "BoltzTraP2, band interpolation and search for valleys (6 atoms, 9 bands, 183 irreducible k-points): 3 s on 4 vCPUs (AMD EPYC).", "Together these used 9.3 vCPU-minutes."]}}